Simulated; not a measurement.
{"formula": "BP", "space_group": "F-43m", "property": "a dopant's or impurity's charge states, levels and formation energy", "of": {"defect": "interstitial H"}, "series": ["Guests between the atoms in BP (F-43m)", "H between the atoms in different crystals"], "results": {"r²SCAN": {"method": {"name": "r²SCAN supercell at one k-point, searched from several starting structures in PBEsol, corrected for its size, and set against HSE06's band edges, with the energies of the states that are stable or nearly so from a larger supercell of 128 atoms at four k-points", "program": "VASP 6.6.1 for the supercells and the alignment of the band edges, and our DFT code for the host's permittivities, gap in HSE06 and competing phases, with our own scripts for the search, the relaxations and the size correction", "known_error": "As it's run here, this method wasn't tested against measurement for this sort of defect. Formation energies were checked only for 8 interstitial 3d metals in Si, and were 0.43 eV (16%) from measured ones on average, and mostly too low.", "formation_energies": "They are VASP's, all raised by 0.03 eV, which is our DFT code's difference from it on single points at a charge of +1, each with its own elements. That is because VASP's PAW files here are lighter."}, "values": {"host_band_gap_in_HSE06_eV": 1.96, "stable_charges": null, "transition_levels": [{"charges": "+1/0", "above_valence_band_eV": null, "below_conduction_band_eV": null}, {"charges": "0/-1", "above_valence_band_eV": null, "below_conduction_band_eV": null}], "formation_energy_with_fermi_level_at_valence_band_top_eV": {"+1": 2.39, "0": null, "-1": 4.77}, "formation_energy_with_fermi_level_in_mid_gap_eV": null, "growth_for_these_energies": {"favours_the_defect": "most", "chemical_potentials_from_elements_at_0_K_eV": {"H": -0.71}, "in_equilibrium_with": ["H₂ gas at 1000 K and 1 bar"]}, "unpaired_electrons": {"+1": 0, "0": 1, "-1": 0}}, "bader_charges": {"method": "Bader's partition of r²SCAN's density in our DFT code, on VASP's structures and spins, in units of e. They are usually much smaller than formal charges.", "by_the_cell's_charge": {"+1": {"guest": -0.51, "nearest_neighbours": [{"element": "B", "count": 1, "in_the_perfect_crystal": 0.67}]}, "−1": {"guest": -0.35, "nearest_neighbours": [{"element": "B", "count": 5, "mean_charge": 0.69, "in_the_perfect_crystal": 0.67}, {"element": "P", "count": 4, "mean_charge": -0.5, "in_the_perfect_crystal": -0.67}]}}}, "second_code": {"method": "Our DFT code repeated the stable states in r²SCAN as single points on VASP's structures and spins, with its own PAW files and its own energies of the elements. It then searched each for a lower electronic state, with the spin free and the atoms held. The structures, the band edges, any change in a larger supercell and any hydrogen-like estimate are taken from the first calculation, so those aren't checked. For a localised carrier only the closed shell at its structure was repeated, since its energy is taken from that.", "search_by_charge": {"+1": "It found no state more than 0.05 eV lower.", "−1": "It found no state more than 0.05 eV lower."}}}, "HSE06": {"method": {"name": "HSE06 supercell at one k-point, with the atoms relaxed from where r²SCAN left them after a search in PBEsol, and corrected for its size, with r²SCAN's changes of energy in a larger supercell of 128 atoms at four k-points", "program": "Our DFT code, after the semilocal runs in VASP 6.6.1, with our own scripts for the search, the relaxations and the size correction", "known_error": "As it's run here, this method wasn't tested against measurement for this sort of defect."}, "values": {"host_band_gap_eV": 1.96, "stable_charges": [1, 0, -1], "transition_levels": [{"charges": "+1/0", "above_valence_band_eV": 0.96, "below_conduction_band_eV": 1.0}, {"charges": "0/-1", "above_valence_band_eV": 1.33, "below_conduction_band_eV": 0.64}], "capture_of_a_carrier": {"charge_before": 0, "captures": "hole", "zero_phonon_line_eV": 0.96, "relaxation_energy_eV": 0.27, "mean_phonon_energy_meV": 129, "huang_rhys_factor": null, "classical_barrier_to_nonradiative_capture_eV": 0.45, "emission_peak_if_radiative_eV": 0.7}}}, "DD-RSH-CAM": {"method": {"name": "DD-RSH-CAM supercell at one k-point, with the atoms relaxed from where r²SCAN left them after a search in PBEsol, and corrected for its size, with r²SCAN's changes of energy in a larger supercell of 128 atoms at four k-points", "program": "Our DFT code, after the semilocal runs in VASP 6.6.1, with our own scripts for the search, the relaxations and the size correction", "known_error": "As it's run here, this method wasn't tested against measurement for this sort of defect."}, "values": {"host_band_gap_eV": 1.95, "stable_charges": [1, 0, -1], "transition_levels": [{"charges": "+1/0", "above_valence_band_eV": 0.98, "below_conduction_band_eV": 0.97}, {"charges": "0/-1", "above_valence_band_eV": 1.29, "below_conduction_band_eV": 0.66}], "capture_of_a_carrier": {"charge_before": 0, "captures": "hole", "zero_phonon_line_eV": 0.98, "relaxation_energy_eV": 0.26, "mean_phonon_energy_meV": 126, "huang_rhys_factor": null, "classical_barrier_to_nonradiative_capture_eV": 0.51, "emission_peak_if_radiative_eV": 0.72, "emission_width_at_300_K_eV": 0.43}}}}, "formation_energy_from_the_elements_in_mid_gap": {"about": "The guest comes from its element at 0 K, and any atom that it replaces returns to its own, so no compound limits their chemical potentials. The Fermi level is in the middle of HSE06's gap, and each method has its own lowest charge there. The elements have r²SCAN's structures and magnetic orders in each method, but for weak moments and moves worth under 0.05 eV, and any change that r²SCAN found in a larger supercell is added in each. Unless it's noted otherwise, the r²SCAN and rev-vdW-DF2 values are VASP's, shifted by our DFT code's difference from it on single points in r²SCAN. The HSE06 value comes from the same code and supercells as its levels, with no dispersion forces. The rev-vdW-DF2 value comes from single points in VASP on r²SCAN's structures and spins, at each charge within 0.5 eV of the lowest in r²SCAN. HSE06's and rev-vdW-DF2's formation energies haven't been checked against measurements.", "r²SCAN": {"no_value": "It isn't settled in this method."}, "HSE06": {"program": "our DFT code", "charge": 0, "energy_eV": 2.67, "by_charge_with_fermi_level_at_valence_band_top_eV": {"+1": 1.7, "0": 2.67, "−1": 3.99}}, "rev-vdW-DF2": {"no_value": "It isn't settled in this method."}}, "explaining_quantities": {"about": "These are for the first supercell, and the charges that came out stable, except those whose energy is only an estimate. Each functional relaxes from the last one's structure, and stops once it's predicted to gain under 8 meV more (16 in r²SCAN, after its first step), so distances may be a few hundredths of an Å off its own minimum, or still the last one's. One k-point can split bonds that should be equal, by as much as 6% for a soft centre in a narrow gap, and so a splitting of that size doesn't show a real distortion. A guest's move off its site may be false too. Orbitals are Kohn–Sham ones at the supercell's one k-point, which misses the band edges, and count from that functional's own valence-band top with no correction for the cell's charge, so they aren't transition levels. The nearest atoms needn't all be bonded.", "host_band_edges_on_r²SCAN's_structure_with_the_mean_potentials_aligned": {"r²SCAN": {"valence_band_top_eV": 0.0, "conduction_band_bottom_eV": 1.44}, "HSE06": {"valence_band_top_eV": -0.38, "conduction_band_bottom_eV": 1.58}}, "host_static_permittivity_in_r²SCAN_principal_values": [8.8, 8.8, 8.8], "r²SCAN": {"moments_and_shares": "within VASP's atomic spheres", "by_charge": {"+1": {"is_settled": false, "nearest_atoms_Å": {"B": [1.26, 2.43], "P": [1.63, 1.86]}, "largest_move_of_a_host_atom_Å": 0.18, "the_cell's_moment_μB": 0, "highest_filled_orbital": {"eV": -0.43, "percent_on_the_guest": 0}, "lowest_empty_orbital": {"eV": 1.79, "percent_on_the_guest": 5}}, "0": {"is_settled": false, "nearest_atoms_Å": {"B": [1.22], "P": [1.57, 2.45, 2.46]}, "largest_move_of_a_host_atom_Å": 0.5, "percent_of_the_trapped_carrier_on_the_guest": 6}, "-1": {"is_settled": false, "no_atom_moved_in_this_functional": true, "nearest_atoms_Å": {"P": [1.9, 1.9, 1.94, 1.95], "B": [2.22, 2.29, 2.29, 2.29, 2.29, 2.36]}, "largest_move_of_a_host_atom_Å": 0.05, "the_cell's_moment_μB": 0, "highest_filled_orbital": {"eV": 0.45, "percent_on_the_guest": 32}, "lowest_empty_orbital": {"eV": 2.09, "percent_on_the_guest": 0}}}}, "HSE06": {"moments_and_shares": "Hirshfeld's and Voronoi's, in our DFT code", "by_charge": {"+1": {"nearest_atoms_Å": {"B": [1.26, 2.43], "P": [1.63, 1.88]}, "largest_move_of_a_host_atom_Å": 0.19, "the_cell's_moment_μB": 0, "highest_filled_orbital": {"eV": -0.52, "percent_on_the_guest": 0}, "lowest_empty_orbital": {"eV": 2.34, "percent_on_the_guest": 3}}, "0": {"nearest_atoms_Å": {"B": [1.23], "P": [1.55, 2.44, 2.44]}, "largest_move_of_a_host_atom_Å": 0.46, "the_cell's_moment_μB": 1, "moment_on_the_guest_μB": 0.04, "highest_filled_orbital": {"eV": 0.82, "percent_on_the_guest": 10}, "lowest_empty_orbital": {"eV": 2.06, "percent_on_the_guest": 8}}, "-1": {"no_atom_moved_in_this_functional": true, "nearest_atoms_Å": {"P": [1.9, 1.9, 1.94, 1.95], "B": [2.22, 2.29, 2.29, 2.29, 2.29, 2.36]}, "largest_move_of_a_host_atom_Å": 0.05, "the_cell's_moment_μB": 0, "highest_filled_orbital": {"eV": 0.53, "percent_on_the_guest": 29}, "lowest_empty_orbital": {"eV": 2.64, "percent_on_the_guest": 1}}}}, "DD-RSH-CAM": {"moments_and_shares": "Hirshfeld's and Voronoi's, in our DFT code", "by_charge": {"+1": {"nearest_atoms_Å": {"B": [1.26, 2.43], "P": [1.63, 1.88]}, "largest_move_of_a_host_atom_Å": 0.19, "the_cell's_moment_μB": 0, "highest_filled_orbital": {"eV": -0.51, "percent_on_the_guest": 0}, "lowest_empty_orbital": {"eV": 2.33, "percent_on_the_guest": 3}}, "0": {"nearest_atoms_Å": {"B": [1.23], "P": [1.54, 2.44, 2.44]}, "largest_move_of_a_host_atom_Å": 0.46, "the_cell's_moment_μB": 1, "moment_on_the_guest_μB": 0.04, "highest_filled_orbital": {"eV": 0.81, "percent_on_the_guest": 10}, "lowest_empty_orbital": {"eV": 2.07, "percent_on_the_guest": 8}}, "-1": {"no_atom_moved_in_this_functional": true, "nearest_atoms_Å": {"P": [1.9, 1.9, 1.94, 1.95], "B": [2.22, 2.29, 2.29, 2.29, 2.29, 2.36]}, "largest_move_of_a_host_atom_Å": 0.05, "the_cell's_moment_μB": 0, "highest_filled_orbital": {"eV": 0.46, "percent_on_the_guest": 28}, "lowest_empty_orbital": {"eV": 2.62, "percent_on_the_guest": 1}}}}}, "structure": {"host": {"relaxed_in": "r²SCAN", "relaxed_by": "our DFT code", "cell": {"a": 4.536}, "sites": [["B", "4a", 0, 0, 0], ["P", "4c", 0.25, 0.25, 0.25]], "starting_structure": "a measured one from the Crystallography Open Database"}, "defect_in_r²SCAN": {"supercell_vectors_Å": [[-6.804, 0.0, 6.804], [0.0, 6.804, 6.804], [-6.804, 6.804, 0.0]], "the_16_nearest_atoms_from_the_guest_by_charge_Å": {"+1, not settled": [["B", 0.08, -0.22, 1.24], ["P", -1.22, 1.08, -0.08], ["P", 1.24, -1.39, -0.02], ["B", 0.02, 2.14, -1.16], ["B", -2.27, -0.16, -1.15], ["B", 2.31, -0.17, -1.13], ["B", 0.03, -2.45, -1.13], ["P", 1.15, 0.96, -2.27], ["P", 1.18, 0.98, 2.27], ["P", -1.1, -1.3, -2.27], ["P", -1.13, -1.32, 2.26], ["B", 2.29, 2.1, 1.12], ["B", -2.26, 2.12, 1.19], ["B", 0.02, -0.17, -3.4], ["P", 1.15, 3.24, -0.01], ["B", -2.25, -2.44, 1.12]], "0, not settled": [["B", 0.69, -0.71, 0.71], ["P", -0.91, 0.89, -0.91], ["P", 1.68, 0.59, 1.69], ["P", 1.68, -1.7, -0.61], ["P", -0.61, -1.7, 1.68], ["B", 0.51, 1.79, -1.8], ["B", -1.8, 1.79, 0.53], ["B", -1.81, -0.53, -1.8], ["B", 2.78, 1.73, 0.52], ["B", 2.77, -0.53, -1.74], ["B", 0.51, 1.73, 2.79], ["B", 0.51, -2.79, -1.74], ["B", -1.75, -0.53, 2.79], ["B", -1.75, -2.79, 0.52], ["P", 1.64, 2.87, -0.62], ["P", -0.62, 2.87, 1.64]], "-1, not settled": [["P", 1.11, 1.12, -1.06], ["P", -1.12, -1.11, -1.06], ["P", 1.1, -1.1, 1.16], ["P", -1.11, 1.11, 1.16], ["B", 0.0, 0.0, -2.22], ["B", -0.01, -2.29, 0.07], ["B", 0.01, 2.29, 0.07], ["B", 2.29, 0.01, 0.06], ["B", -2.29, -0.01, 0.06], ["B", 0.0, 0.0, 2.36], ["P", 1.13, -1.13, -3.35], ["P", -1.13, 1.13, -3.35], ["P", 1.13, -3.4, -1.08], ["P", 3.4, -1.13, -1.08], ["P", -1.13, 3.4, -1.08], ["P", -3.41, 1.13, -1.08]]}}}, "notes": {"on all the methods": ["Charges from +1 to −1 were calculated, in a supercell of 54 atoms whose images lie 9.6 Å apart. There, at one mean-value k-point, away from Γ, VASP relaxed 52 defect structures with PBEsol, and then, with r²SCAN, the best at each charge that the defect held. A relaxation stops, often at its first step in the second functional, once it is predicted to gain under 4 meV more in the first or 8 meV in the second (16 after its first step), and that gain is counted. One that runs out of steps may have up to 50 meV left. The size correction (after Kumagai and Oba) uses a static permittivity of 8.8. Of the structures in PBEsol, 36 began from random places, at charges of +1, 0 and −1. Where PBEsol left other forms near the best there, the lowest few were relaxed in r²SCAN too. Last, two in PBEsol began from the best structure of a nearby charge. That stage, with its finds carried to nearby charges, lowered the first supercell's own state by 0.28 eV at 0.", "Only the nearest neighbours are listed, so longer bonds may be left out.", "Every value leaves out spin–orbit coupling, which in r²SCAN hardly changes the host's gap.", "The host was relaxed with its symmetry kept. On a coarser k-mesh that both codes took, VASP's gap with the supercell's PAW files differs from our DFT code's in HSE06 by −0.009 eV (−0.5%), and in DD-RSH-CAM by +0.012 eV (+0.6%).", "DD-RSH-CAM's share of exact exchange comes from the electronic permittivity in r²SCAN, and wasn't made self-consistent. Fitted to the screening in the random-phase approximation on r²SCAN's bands, its inverse range is 1.42 Å⁻¹.", "The search can still miss a lower structure. In 91 settled defects of a random sample, twelve further random starting structures at each charge that they held lowered the least energy at some Fermi level by over 0.1 eV in 11, in r²SCAN's first supercell. The median of those falls was 0.4 eV (17% of the gap), and the largest 1.9 eV. Counting unstable charges too, 27 of 424 states fell by over 0.1 eV. This record's values include no such further random structures.", "At a charge of 0, the stage with random starts replaced the search's earlier state, for a gain of under 0.5 eV. That earlier state didn't go on to any larger supercell or hybrid, where it could be the lower. ", "To scale any error here, 0.1 eV is 5.1% of this crystal's gap in HSE06. The tests and other runs of ours that the methods' notes cite mostly used earlier builds of the programs."], "on r²SCAN": ["Aligned by the mean electrostatic potential, HSE06's valence-band top lies 0.38 eV below r²SCAN's, and its conduction-band bottom 0.14 eV above r²SCAN's, whose gap is 1.44 eV with the supercell's settings. Unless it is said below, a deep level stays put while those edges move, so its depth changes by that edge's shift.", "With r²SCAN, VASP also relaxed the states that are stable or nearly so in a larger supercell, of 128 atoms whose images lie 12.8 Å apart, and corrected them likewise. That changed their energies by +0.01 eV at +1, −0.04 eV at 0, −0.14 eV at 0 with the electron trapped and −0.07 eV at −1. In that cell they and the perfect crystal were last relaxed with four k-points in place of one, which by itself changed their energies by up to 0.05 eV, except that a state with a trapped or a widely spread carrier kept one, and takes that change from a state without it. The results include those changes, while the structures and the relaxation that follows a capture are the first cell's. Any other charge takes the change of the nearest one that was repeated without a trapped carrier. Counting from the valence-band top, the first cell alone gave (+1/0) at 1.05 eV; (0/−1) at 1.41 eV. Not all of that is settled.", "The charges' crossing (+1/−1) lies 1.19 eV above the valence-band top.", "At a charge of +1, it has 1 B at 1.26 Å. At a charge of −1, it has 4 P at 1.90 to 1.95 Å and 5 B at 2.22 to 2.29 Å. At a charge of 0 the defect has the localised electron. 35% of its orbital is on one P, with 19% on one B nearby. The P's 4 bonds to B, of 1.94 to 2.26 Å, change by between −0.05 and +0.52 Å. The P moves 0.35 Å relative to those neighbours. Farther out, one H at 1.63 Å moves most, by 0.86 Å.", "The following capture's numbers are only for information, and aren't settled, since the energy of one of its two charges isn't. At a charge of 0 the defect can capture a hole from the valence-band top, which frees 0.98 eV. The atoms then move, by 1.4 amu^½ Å in mass-weighted distance, and give 0.23 eV to phonons, so the emission peaks at 0.75 eV. By the forces that set off that motion, the phonons' mean energy is 157 meV, and so the Huang–Rhys factor is 1.4. That makes the band 0.44 eV wide at half its height in the cold, and 0.44 eV at 300 K. The two states' parabolas cross 0.63 eV up, which is the classical barrier to capture without light. Any error in HSE06's gap passes into these energies. The two charges' structures weren't found in matching places and orientations, and copies that are alike in the crystal can differ in energy in this supercell at its one k-point. So the final state was relaxed again from its copy nearest the initial structure, and ended 0.07 eV higher. The forces lead towards that copy, so the relaxation and distance above are to it.", "At a charge of 0 the electron is loosely trapped. In our tests such ones came out up to 1.1 eV deeper than in HSE06, so that charge's energy and levels aren't settled. That charge may be the lowest in mid-gap, so the energy there isn't settled.", "These numbers aren't settled, and are only for information. The charges that came out stable are +1, 0 and −1. With the Fermi level at the valence-band top, the formation energy came out at 3.37 eV at a charge of 0. A localised carrier's energy is from an orbital of the distorted cell without it, and moves with its band edge from r²SCAN to HSE06. Counted from the valence-band top, the runs put the level (+1/0) at 0.98 eV and the level (0/−1) at 1.40 eV. In mid-gap the formation energy came out at 3.37 eV.", "H₂ is taken as no richer than at 1000 K and 1 bar, and all else is at 0 K.", "The chemical potentials rest on energies at 0 K in r²SCAN, by our DFT code, of the elements, the host and any competing phases, each relaxed within its symmetry and searched for lower magnetic states in small cells. Those phases were picked from lists of known and predicted crystals by earlier calculations and learned potentials' estimates, so one may have been missed. Unmeasured cells that seem to be only the host with a little of the guest weren't counted."], "on HSE06": ["Our DFT code then relaxed the perfect cell and four of the defect's structures in HSE06, on the same lattice. The perfect cell's atoms hardly moved. The valence-band top is the perfect cell's highest level, moved by HSE06's step from its k-point to the true top, and the gap of 2.0 eV is HSE06's by our DFT code.", "At each structure's end our DFT code searched for a lower electronic state, with the net spin free. The atoms were held in that search, so it can miss a state that is lower only once they have moved. For the states that count it found none more than 0.03 eV lower.", "With r²SCAN, VASP also relaxed the states that are stable or nearly so in a larger supercell, of 128 atoms whose images lie 12.8 Å apart, and corrected them likewise. That changed their energies by +0.01 eV at +1, −0.14 eV at 0 and −0.07 eV at −1. In that cell they and the perfect crystal were last relaxed with four k-points in place of one, which by itself changed their energies by up to 0.05 eV, except that a state with a trapped or a widely spread carrier kept one, and takes that change from a state without it. HSE06 wasn't run in that cell, and its energies at those charges are given the same changes. Any other charge takes the change of the nearest one that was repeated without a trapped carrier. Where its own electron is spread and not trapped, that state takes the change of the one without it.", "As the Fermi level rises through the gap, the defect's charge goes from +1 to 0, then −1. (+1/0) lies 0.96 eV above the valence-band top and 1.00 eV below the conduction-band bottom. (0/−1) lies 1.33 eV above the valence-band top and 0.64 eV below the conduction-band bottom.", "Counting from the valence-band top, the study from r²SCAN's energies, in the same gap, has (+1/0) at 0.98 eV; (0/−1) unsettled at 1.40 eV. That study's energy at a charge of 0 isn't plain r²SCAN's, whose self-interaction tends to spread a carrier. The trapped electron's energy is taken from its orbital, as calculated in the same structure without that carrier. Not all of that study's levels are settled.", "At a charge of +1, it has 1 B at 1.26 Å. At a charge of 0, with one unpaired electron and 47% of the atoms' spin on one P and one B, it has 1 B at 1.23 Å. At a charge of −1, it has 4 P at 1.90 to 1.95 Å and 5 B at 2.22 to 2.29 Å.", "The defect's own relaxation in HSE06 gained 0.01 eV at +1, 0.01 eV at 0 and 0.00 eV at −1. With self-interaction taken out, the study in r²SCAN traps an electron 0.98 eV from the conduction-band bottom, at a charge of 0. Methods can differ by half an eV or more on such a carrier, even on one structure.", "From H₂ gas at 1000 K and 1 bar, whatever else that would form, H⁺ costs 2.41 eV with the Fermi level at the valence-band top.", "At a charge of 0 the defect can capture a hole from the valence-band top, which frees 0.96 eV. The atoms then move, by 1.5 amu^½ Å in mass-weighted distance, and give 0.27 eV to phonons, so the emission peaks at 0.70 eV. By the forces that set off that motion, the phonons' mean energy is 129 meV. That makes the band 0.44 eV wide at half its height in the cold, and 0.44 eV at 300 K. The two states' parabolas cross 0.45 eV up, which is the classical barrier to capture without light. Any error in HSE06's gap passes into these energies. The two charges' structures weren't found in matching places and orientations, and copies that are alike in the crystal can differ in energy in this supercell at its one k-point. So the final state was relaxed again from its copy nearest the initial structure, and ended 0.11 eV higher. The forces lead towards that copy, so the relaxation and distance above are to it. Stiff modes rule the phonons' mean energy, and far softer ones the atoms' motion, so that Huang–Rhys factor can't be trusted. This hybrid's light, as it's calculated here, wasn't checked against measurement. This capture's relaxation rests on one k-point in the first supercell, and has no usable check on more. ", "The search can miss holes that are trapped on separate anions, and the hybrid was given a further start for them only where its notes say so, on one choice of atoms. So a state with several holes may lie lower than any here, by some tenths of an eV or more, which would move or add levels on the valence band's side."], "on DD-RSH-CAM": ["Our DFT code then relaxed the perfect cell and four of the defect's structures in DD-RSH-CAM, on the same lattice. The perfect cell's atoms hardly moved. The valence-band top is the perfect cell's highest level, moved by DD-RSH-CAM's step from its k-point to the true top, and the gap of 2.0 eV is DD-RSH-CAM's by our DFT code. DD-RSH-CAM's share of exact exchange falls from 100% at short range to 11% at long range, which is the inverse of the crystal's electronic permittivity, and is half way between at 0.3 Å.", "At each structure's end our DFT code searched for a lower electronic state, with the net spin free. The atoms were held in that search, so it can miss a state that is lower only once they have moved. For the states that count it found none more than 0.03 eV lower.", "With r²SCAN, VASP also relaxed the states that are stable or nearly so in a larger supercell, of 128 atoms whose images lie 12.8 Å apart, and corrected them likewise. That changed their energies by +0.01 eV at +1, −0.14 eV at 0 and −0.07 eV at −1. In that cell they and the perfect crystal were last relaxed with four k-points in place of one, which by itself changed their energies by up to 0.05 eV, except that a state with a trapped or a widely spread carrier kept one, and takes that change from a state without it. DD-RSH-CAM wasn't run in that cell, and its energies at those charges are given the same changes. Any other charge takes the change of the nearest one that was repeated without a trapped carrier. Where its own electron is spread and not trapped, that state takes the change of the one without it.", "As the Fermi level rises through the gap, the defect's charge goes from +1 to 0, then −1. (+1/0) lies 0.98 eV above the valence-band top and 0.97 eV below the conduction-band bottom. (0/−1) lies 1.29 eV above the valence-band top and 0.66 eV below the conduction-band bottom.", "Counting from the valence-band top, the study from r²SCAN's energies, in HSE06's gap of 2.0 eV, has (+1/0) at 0.98 eV; (0/−1) unsettled at 1.40 eV. That puts (+1/0) 0.98 eV below HSE06's conduction-band bottom. That study's energy at a charge of 0 isn't plain r²SCAN's, whose self-interaction tends to spread a carrier. The trapped electron's energy is taken from its orbital, as calculated in the same structure without that carrier. Not all of that study's levels are settled.", "At a charge of +1, it has 1 B at 1.26 Å. At a charge of 0, with one unpaired electron and 45% of the atoms' spin on one P and one B, it has 1 B at 1.23 Å. At a charge of −1, it has 4 P at 1.90 to 1.95 Å and 5 B at 2.22 to 2.29 Å.", "The defect's own relaxation in DD-RSH-CAM gained 0.01 eV at +1, 0.01 eV at 0 and 0.00 eV at −1. With self-interaction taken out, the study in r²SCAN traps an electron 0.98 eV from the conduction-band bottom, at a charge of 0. Methods can differ by half an eV or more on such a carrier, even on one structure.", "From H₂ gas at 1000 K and 1 bar, whatever else that would form, H⁺ costs 2.37 eV with the Fermi level at the valence-band top.", "At a charge of 0 the defect can capture a hole from the valence-band top, which frees 0.98 eV. The atoms then move, by 1.5 amu^½ Å in mass-weighted distance, and give 0.26 eV to phonons, so the emission peaks at 0.72 eV. By the forces that set off that motion, the phonons' mean energy is 126 meV. That makes the band 0.42 eV wide at half its height in the cold, and 0.43 eV at 300 K. The two states' parabolas cross 0.51 eV up, which is the classical barrier to capture without light. Any error in DD-RSH-CAM's gap passes into these energies. The two charges' structures weren't found in matching places and orientations, and copies that are alike in the crystal can differ in energy in this supercell at its one k-point. So the final state was relaxed again from its copy nearest the initial structure, and ended 0.11 eV higher. The forces lead towards that copy, so the relaxation and distance above are to it. Stiff modes rule the phonons' mean energy, and far softer ones the atoms' motion, so that Huang–Rhys factor can't be trusted. This hybrid's light, as it's calculated here, wasn't checked against measurement. This capture's relaxation rests on one k-point in the first supercell, and has no usable check on more. ", "The search can miss holes that are trapped on separate anions, and the hybrid was given a further start for them only where its notes say so, on one choice of atoms. So a state with several holes may lie lower than any here, by some tenths of an eV or more, which would move or add levels on the valence band's side."]}, "run_times": ["HSE06 single point, with a search for lower states, in our DFT code (54 atoms): 9 s on one H200.", "HSE06 relaxation, with a search for lower states, in our DFT code (54 atoms): 8 s on one H200.", "HSE06 band edges of the host in our DFT code (2 atoms): 9 s on 16 vCPUs (AMD EPYC).", "HSE06 relaxation, with a search for lower states, in our DFT code, 5 runs (55 atoms): 81 to 260 s each on 8 vCPUs (AMD EPYC, Intel Xeon).", "DD-RSH-CAM single point, with a search for lower states, in our DFT code (54 atoms): 16 s on one H200.", "DD-RSH-CAM relaxation, with a search for lower states, in our DFT code (54 atoms): 9 s on one H200.", "DD-RSH-CAM band edges of the host in our DFT code (2 atoms): 10 s on 16 vCPUs (AMD EPYC).", "DD-RSH-CAM relaxation, with a search for lower states, in our DFT code, 5 runs (55 atoms): 90 to 258 s each on 8 vCPUs (AMD EPYC, Intel Xeon).", "HSE06 single point of a reference in our DFT code (2 atoms): 5 s on 8 vCPUs (AMD EPYC).", "HSE06 single point, with a search for lower states, in our DFT code (55 atoms): 30 s on 8 vCPUs (AMD EPYC).", "DD-RSH-CAM single point of a reference in our DFT code (2 atoms): 11 s on 8 vCPUs (AMD EPYC).", "DD-RSH-CAM single point, with a search for lower states, in our DFT code (55 atoms): 51 s on 8 vCPUs (AMD EPYC).", "r²SCAN single point, with a search for lower states, in our DFT code, 4 runs (54 to 55 atoms): 18 to 33 s each on 8 vCPUs (AMD EPYC, Intel Xeon).", "r²SCAN single point of a reference in our DFT code (2 atoms): 4 s on 8 vCPUs (AMD EPYC)."]}